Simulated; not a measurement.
{"formula": "C4H8N2O3", "space_group": "P2_1", "property": "refractive index and optical absorption", "method": {"name": "r²SCAN+rVV10 by independent particles, moved to HSE06's gap, without excitons, local fields, phonons or spin–orbit coupling", "program": "dft", "known_error": "In our tests on three crystals of molecules or rare-gas atoms the refractive index was 6 to 9% too high, partly because their relaxed cells are denser than the measured ones."}, "notes": ["Local fields, which are strong in a molecule or a molecular ion, would lower the index most along its bonds, and can halve the birefringence, though they hardly changed a carbonate's.", "The onsets rest on HSE06's gap, which is too narrow in such crystals, and leave out excitons, which lower a real edge and so take back much of that error, or reverse it. In our two tests, that gap lay 0.3 and 0.4 eV above the measured edge of absorption.", "Coordinates of k are in the reciprocal axes of the conventional cell.", "The remaining notes are on the crystal's structure and ground state.", "In a crystal of molecules, the gap in r²SCAN+rVV10 was typically 35 to 45% narrower than by G₀W₀ in our tests."], "structure": {"cell": {"a": 5.038, "b": 6.543, "c": 8.015, "beta": 92.13}, "sites": [["C", "2a", 0.065, 0, 0.4807], ["C", "2a", 0.1741, 0.0417, 0.3079], ["C", "2a", 0.2577, 0.8409, 0.2268], ["C", "2a", 0.3246, 0.8736, 0.0464], ["H", "2a", 0.0178, 0.1145, 0.2312], ["H", "2a", 0.0689, 0.4051, 0.0192], ["H", "2a", 0.0903, 0.7353, 0.2332], ["H", "2a", 0.1518, 0.9458, 0.818], ["H", "2a", 0.3455, 0.311, 0.394], ["H", "2a", 0.429, 0.7746, 0.2943], ["H", "2a", 0.4328, 0.6164, 0.6223], ["H", "2a", 0.4441, 0.2442, 0.2057], ["O", "2a", 0.1834, 0.4753, 0.5174], ["O", "2a", 0.2264, 0.9886, 0.602], ["O", "2a", 0.4418, 0.3697, -0.0005], ["N", "2a", 0.1199, 0.9104, 0.9408], ["N", "2a", 0.4006, 0.186, 0.3216]], "relaxed_in": "r²SCAN+rVV10", "starting_structure": "a measured one from the Crystallography Open Database"}, "values": {"refractive_index_at_long_wavelengths": 1.64, "electronic_permittivity": 2.68, "refractive_index_at_589_nm": 1.65, "refractive_index_at_589_nm_by_polarisation": {"along b": 1.53, "at 14° from c": 1.66, "at 16° from a": 1.76}, "birefringence_at_long_wavelengths": 0.213, "birefringence_at_589_nm": 0.228, "abbe_number": 56, "onset_of_direct_absorption_at_1_per_μm_eV": 6.15, "onset_above_band_gap_eV": 0.18, "onset_of_direct_absorption_at_10_per_μm_eV": 6.72, "direct_absorption_at_589_nm_per_μm": 0, "efficiency_of_an_ideal_solar_cell_0.5_μm_thick_by_direct_absorption_percent": 0.0}, "ground_state": {"method": "r²SCAN+rVV10", "program": "dft", "energy_above_hull_meV_per_atom": 95, "magnetic_order": "none"}, "notes_on_the_results": {"notes": ["Every transition is moved up by 1.26 eV, which makes the least direct gap 6.14 eV, as in HSE06. The band gap in HSE06 is 5.97 eV, and without phonons nothing is absorbed between the two.", "The transition across r²SCAN+rVV10's least direct gap, at the zone-boundary point k = (0, 0, 0.5), is weak: its Kane energy 2|p|²/m is 0.07 eV, as a mean over polarisations. The first transition at that point whose mean Kane energy is 1 eV or more lies 0.90 eV higher.", "Some polarisation reaches 1 per μm at 6.14 eV, and at 6.27 eV all of them do, a spread of 0.14 eV. The first polarisation lies at 16° from c and the last along b, 90° apart.", "Up to 13 eV, the mean ε₂, smoothed by 0.1 eV, has peaks of 2.0 at 7.2 eV, 2.2 at 8.1 eV and 1.8 at 9.8 eV."]}, "run_times": {"this_property": ["HSE06 single point with band energies (34 atoms, 24 k-points, bands at 4 k-points): 17 s on 16 vCPUs (AMD EPYC).", "r²SCAN+rVV10 single point with independent-particle optics (34 atoms, 72 k-points, 36-point k-mesh for the optics, 124 bands, k·p interpolation between the k-points): 23 s on 16 vCPUs (AMD EPYC).", "r²SCAN+rVV10 single point with independent-particle optics (34 atoms, 72 k-points, 1 k-point for the optics, 52 empty bands): 16 s on 16 vCPUs (AMD EPYC).", "Together these used 15 vCPU-minutes."]}}